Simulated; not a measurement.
{"formula": "Rb3Tl3CrCl8", "space_group": "C2/m", "property": "magnetic ground state among collinear orders", "method": {"name": "r²SCAN+U+rVV10 (U = 1 eV on Cr)", "program": "dft", "known_error": "On oxides and halides with a U in our tests, it told rightly whether a magnet has a net moment or is an antiferromagnet in 158 of 184, missed measured ordered moments by 0.3 μB on average, and gave an order to 10 of 11 that really have none. Its competing phases and elements may have used any of our builds. Put on one zero, their energies agreed within 0.13 meV per atom in nine of ten, but about one magnetic run in fifty ended in another state."}, "notes": ["The moments are spins alone, and a site's is that within a sphere whose radius is about 0.4 of its atom's shortest bond.", "The values with spin–orbit coupling rest on a further run, with no atom moved and the spins started along c. All the others leave it out.", "In our tests on five chlorides and bromides, the gap in r²SCAN with a U was up to 1.5 eV too narrow.", "With a U, an order of the d orbitals can distort a crystal far more than it really does."], "caution": "Some of these results are doubtful; see the notes after them.", "values": {"magnetic_order": "ferromagnetic", "kind_of_order_is_decided_in_this_method": false, "net_moment_μB_per_formula_unit": 4.0, "magnetisation_T": 0.091, "site_moments_μB": {"Cr": 3.5}, "with_spin_orbit": {"sizes_of_spin_moments_μB": {"Cr": 3.49}, "net_spin_moment_μB_per_formula_unit": 4.0}, "without_it_on_the_same_k_points": {"sizes_of_spin_moments_μB": {"Cr": 3.5}, "net_spin_moment_μB_per_formula_unit": 4.0}, "list_of_orders": [{"order": "spins opposed in all of the Cr–Cr pairs at 8.91 Å, half at 8.95 Å and half at 9.02 Å", "energy_meV_per_magnetic_atom": -0.1}, {"order": "parallel spins", "energy_meV_per_magnetic_atom": 0}, {"order": "spins opposed in none of the Cr–Cr pairs at 8.91 Å, none at 8.95 Å and all at 9.02 Å", "energy_meV_per_magnetic_atom": 0.0}, {"order": "spins opposed in none of the Cr–Cr pairs at 8.91 Å, all at 8.95 Å and none at 9.02 Å", "energy_meV_per_magnetic_atom": 0.0}]}, "structure": {"cell": {"a": 15.518, "b": 8.913, "c": 9.031, "beta": 124.97}, "sites": [["Rb", "2a", 0, 0, 0], ["Rb", "4e", 0.25, 0.25, 0], ["Tl", "2d", 0, 0.5, 0.5], ["Tl", "4f", 0.25, 0.25, 0.5], ["Cr", "2c", 0, 0, 0.5], ["Cl", "4i", 0.2278, 0, 0.7231], ["Cl", "4i", 0.2519, 0, 0.254], ["Cl", "8j", 0.0008, 0.1939, 0.3095]], "relaxed_in": "r²SCAN+U+rVV10 (U = 1 eV on Cr)", "starting_structure": "a calculated one from the Alexandria database"}, "ground_state": {"method": "r²SCAN+U+rVV10", "program": "dft", "energy_above_hull_meV_per_atom": 65}, "notes_on_the_results": {"notes": ["By their coarse meshes of k-points, the list's energies can be several meV off.", "The crystal's relaxation began in space group R-3m with 15 atoms in the primitive cell, and didn't keep that symmetry.", "The magnetic order is undecided, since the lowest states are too close to rank with confidence. One of them has opposed spins and no net moment, and the values are for another. The spins lie 8.9 Å or more apart and hardly couple, so they would be paramagnetic at all but the lowest temperatures.", "No state is clearly lower than this one, of those found from five collinear starts. The list's distances and energies, per Cr, are from rougher runs with fewer k-points, on the structure relaxed from parallel spins. With the full k-points, and relaxed only where that promised a gain, the best other state lies 0.1 meV per Cr lower. That is so slight that parallel spins are shown by convention. The gap depends on the order: in r²SCAN+U+rVV10 and on the same k-points, another state, with opposed spins and no net moment, has a gap that is 0.11 eV wider. The list leaves out further states, from +0.1 up.", "The electrons with a U may settle in several states, and this is the lowest that a search found in this cell. The orbitals with a U have less symmetry than the starting structure, and the atoms were free to follow. A run that starts from free atoms' orbitals, with high parallel spins, ends instead in a metal. That lies 14 meV per atom above the lowest state that a search of the orbitals finds, with both on a starting guess that a learned potential had relaxed and DFT hadn't."]}}